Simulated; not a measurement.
{"formula": "Ni3Zn2Si", "space_group": "Cmmm", "property": "relaxed structure and formation energy", "method": {"name": "r²SCAN", "program": "dft", "known_error": "On alloys and other crystals with few anions or none in our tests, it missed measured formation enthalpies by 0.05 eV per atom and volumes by 1.5% on average. Its competing phases and elements may have used any of our builds. Put on one zero, their energies agreed within 0.13 meV per atom in nine of ten, but about one magnetic run in fifty ended in another state."}, "notes": ["A learned potential took the relaxation's first steps, and DFT finished it. No distortion of lower symmetry was looked for, except any that an order of spins or orbitals brings, so the crystal may be unstable against one.", "The hull is built from a list of measured and predicted phases of these elements, in the same method. Most of those were relaxed by a learned potential and then loosely by DFT, which in a few left the potential's cell as it was.", "In our tests the cohesive energies of 22 transition metals missed by 0.4 eV per atom on average, and a compound carries its elements' errors in proportion.", "The states at the Fermi level are averaged over about 0.1 eV.", "A label such as Ni1 counts that element's sites, in the structure's order.", "The formation energy is relative to ferromagnetic fcc Ni, hcp Zn and diamond Si."], "structure": {"cell": {"a": 3.906, "b": 11.752, "c": 5.935}, "sites": [["Ni", "4k", 0, 0, 0.2605], ["Ni", "8n", 0, 0.3259, 0.2763], ["Zn", "2b", 0.5, 0, 0], ["Zn", "2c", 0.5, 0, 0.5], ["Zn", "4i", 0, 0.1665, 0], ["Si", "4j", 0, 0.1604, 0.5]], "relaxed_in": "r²SCAN", "before_relaxation": {"source": "a calculated one from the Alexandria database", "space_group": "Cmmm", "cell": {"a": 3.947, "b": 11.874, "c": 6.058}, "sites": [["Ni", "4k", 0, 0, 0.2601], ["Ni", "8n", 0, 0.3252, 0.2788], ["Zn", "2b", 0.5, 0, 0], ["Zn", "2c", 0.5, 0, 0.5], ["Zn", "4i", 0, 0.1667, 0], ["Si", "4j", 0, 0.1594, 0.5]]}}, "values": {"formation_energy_eV_per_atom": -0.358, "energy_above_hull_meV_per_atom": 18, "cohesive_energy_eV_per_atom": 3.95, "band_gap_eV": 0.0, "states_at_fermi_level_per_eV_per_atom": 0.45, "unenhanced_sommerfeld_coefficient_mJ_per_K2_per_mol_of_atoms": 1.05, "density_g_per_cm3": 8.17, "volume_Å3_per_atom": 11.35, "magnetic_order": "none", "dimensions_of_bonding": 3, "is_polar": false, "nearest_neighbours_Å": {"Ni–Si": 2.36, "Ni–Zn": 2.42}, "neighbours": {"Ni1": "2 Si at 2.36 Å, 6 Zn (2 at 2.42 and 4 at 2.49 Å) and 5 Ni (4 at 2.83 and 1 at 2.84 Å)", "Ni2": "3 Si (1 at 2.36 and 2 at 2.37 Å), 5 Zn at 2.44 to 2.62 Å and 5 Ni (2 at 2.65, 1 at 2.66 and 2 at 2.83 Å)", "Zn1": "8 Ni (4 at 2.49 and 4 at 2.62 Å) and 4 Zn at 2.76 Å", "Zn2": "8 Ni (4 at 2.42 and 4 at 2.44 Å) and 4 Si at 2.71 Å", "Zn3": "8 Ni (4 at 2.49 and 4 at 2.55 Å) and 4 Zn (2 at 2.76 and 2 at 2.77 Å)", "Si": "8 Ni (4 at 2.36 and 4 at 2.37 Å) and 2 Zn at 2.71 Å"}, "shortest_distances_of_other_pairs_Å": {"Si–Si": 2.87}, "lowest_mixture_of_other_formulas": [{"formula": "Ni2Si", "space_group": "Pnma", "share_of_atoms": 0.42, "formation_energy_eV_per_atom": -0.529, "structure_is_from": "the Materials Project"}, {"formula": "Ni6Zn5Si", "space_group": "Immm", "share_of_atoms": 0.318, "formation_energy_eV_per_atom": -0.319, "structure_is_from": "Alexandria"}, {"formula": "Ni16Zn53", "space_group": "Cmce", "share_of_atoms": 0.261, "formation_energy_eV_per_atom": -0.201, "structure_is_from": "the Materials Project"}], "energy_above_that_mixture_meV_per_atom": 18}, "notes_on_the_results": {"notes": ["Another structure of this formula, one built by analogy with a form of Mg₂Ni₃Si, in space group R-3m, lies 61 meV per atom above the crystal.", "The relaxed crystal is itself among the listed phases, one from Alexandria.", "No lower state came from starting with parallel or opposed spins."]}, "run_times": {"relaxation_and_ground_state": ["The learned potential PET-OMat, first guess at the structure, which DFT may not use (12 atoms): 8 s on 4 vCPUs (AMD EPYC).", "r²SCAN single point, 11 runs (12 atoms): from 12 s (216 k-points, light settings) to 37 s (216 k-points, spin-polarised, light settings) on 4 vCPUs (AMD EPYC), summing to 4.2 min.", "r²SCAN single point (24 atoms, 135 k-points, spin-polarised, light settings): 12 s on 16 vCPUs (AMD EPYC).", "r²SCAN relaxation, 2 runs (12 atoms): 12 s (300 k-points, 6 steps) and 29 s (648 k-points, 9 steps) on 16 vCPUs (AMD EPYC).", "r²SCAN single point with band energies (12 atoms, 320 k-points, bands at 261 k-points): 16 s on 16 vCPUs (AMD EPYC).", "Together these used 36 vCPU-minutes."]}}